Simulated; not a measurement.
{"formula": "LuGeO3Cl", "space_group": "C2/m", "property": "relaxed structure and formation energy", "method": {"name": "r²SCAN", "program": "dft", "known_error": "On oxides and halides in our tests, it missed measured formation enthalpies by 0.07 eV per atom and volumes by 1% on average. Its competing phases and elements may have used any of our builds. Put on one zero, their energies agreed within 0.13 meV per atom in nine of ten, but about one magnetic run in fifty ended in another state."}, "notes": ["A learned potential took the relaxation's first steps, and DFT finished it. No distortion of lower symmetry was looked for, except any that an order of spins or orbitals brings, so the crystal may be unstable against one.", "The hull is built from a list of measured and predicted phases of these elements, in the same method. Most of those were relaxed by a learned potential and then loosely by DFT, which in a few left the potential's cell as it was.", "A label such as O1 counts that element's sites, in the structure's order.", "Our list of phases has no other structure of this formula, so none was compared.", "The gap in r²SCAN is typically 20 to 30% too narrow, by our tests."], "structure": {"cell": {"a": 9.488, "b": 3.817, "c": 9.595, "beta": 106.21}, "sites": [["Lu", "4i", 0.2202, 0, 0.2052], ["Ge", "4i", 0.3776, 0, 0.5594], ["O", "4i", 0.1696, 0, 0.4435], ["O", "4i", 0.3469, 0, 0.7385], ["O", "4i", 0.4202, 0, 0.3789], ["Cl", "4i", 0.1136, 0, 0.9045]], "relaxed_in": "r²SCAN", "before_relaxation": {"source": "a calculated one, made by putting other elements into a structure from the Materials Project or the Crystallography Open Database and relaxing it with the learned potential PET-OMat", "space_group": "C2/m", "cell": {"a": 9.662, "b": 3.838, "c": 9.6, "beta": 106.01}, "sites": [["Lu", "4i", 0.2229, 0, 0.2065], ["Ge", "4i", 0.3789, 0, 0.5619], ["O", "4i", 0.171, 0, 0.4405], ["O", "4i", 0.3465, 0, 0.7425], ["O", "4i", 0.4201, 0, 0.3778], ["Cl", "4i", 0.1154, 0, 0.907]]}}, "values": {"formation_energy_eV_per_atom": -2.574, "energy_above_hull_meV_per_atom": 32, "cohesive_energy_eV_per_atom": 5.58, "band_gap_eV": 4.76, "gap_is_direct": false, "least_direct_gap_eV": 4.77, "density_g_per_cm3": 6.59, "volume_Å3_per_atom": 13.91, "magnetic_order": "none", "dimensions_of_bonding": 3, "is_polar": false, "nearest_neighbours_Å": {"Ge–O": 1.82, "Lu–O": 2.13, "Lu–Cl": 2.78}, "neighbours": {"Lu": "4 O (2 at 2.13, 1 at 2.15 and 1 at 2.46 Å) and 4 Cl (1 at 2.78, 2 at 2.86 and 1 at 3.05 Å) [distorted LuO₄Cl₄ triangular dodecahedron]", "Ge": "6 O at 1.82 to 1.98 Å [GeO₆ octahedron, angles 79 to 103°]", "O1": "3 Ge (2 at 1.96 and 1 at 1.98 Å) and 1 Lu at 2.46 Å", "O2": "1 Ge at 1.82 Å and 2 Lu at 2.13 Å", "O3": "2 Ge at 1.84 and 1.89 Å (100° apart) and 1 Lu at 2.15 Å", "Cl": "4 Lu (1 at 2.78, 2 at 2.86 and 1 at 3.05 Å)"}, "shortest_distances_of_other_pairs_Å": {"Ge–Ge": 2.86, "Lu–Ge": 3.28, "Lu–Lu": 3.82}, "lowest_mixture_of_other_formulas": [{"formula": "Lu2Ge2O7", "space_group": "Fd-3m", "share_of_atoms": 0.611, "formation_energy_eV_per_atom": -2.836, "structure_is_by_analogy": true}, {"formula": "LuCl3", "space_group": "C2/m", "share_of_atoms": 0.222, "formation_energy_eV_per_atom": -2.568, "structure_is_from": "Alexandria"}, {"formula": "GeO2", "space_group": "P4_2/mnm", "share_of_atoms": 0.167, "formation_energy_eV_per_atom": -1.818, "structure_is_from": "the Materials Project"}], "energy_above_that_mixture_meV_per_atom": 32}, "notes_on_the_results": {"notes": ["Through its 4 O and 4 Cl, Lu shares edges with 5 Lu and 3 Ge, and corners with 4 Lu and 1 Ge. Through its 6 O, Ge shares edges with 3 Lu and 3 Ge, and corners with 1 Lu and 2 Ge (Ge–O–Ge 154°).", "The formation energy is relative to hcp Lu (ferromagnetic in r²SCAN, unlike the real metal; the moments lower that metal by about 25 meV per Lu atom), diamond Ge, O₂ molecules and Cl₂ molecules.", "The Lu₂Ge₂O₇ in the mixture lies 18 meV per atom below a measured form, which is in space group P4_12_12 (COD 1563634).", "No moments survive from a start with parallel spins.", "The band gap is indirect, from a point near k = (0.25, 0, −0.33) to Γ. At their nearest, the two edges' k-points lie 0.24 Å⁻¹ apart. The least direct gap lies at Γ. Here k is in the reciprocal axes of the conventional cell."]}, "run_times": {"relaxation_and_ground_state": ["The learned potential PET-MAD, first guess at the structure, which DFT may not use (12 atoms): 14 s on 4 vCPUs (Intel Xeon).", "r²SCAN single point, 2 runs (12 atoms): 5 s (48 k-points, spin-polarised) and 11 s (240 k-points) on 4 vCPUs (AMD EPYC).", "r²SCAN relaxation (12 atoms, 48 k-points, 6 steps): 7 s on 4 vCPUs (Intel Xeon 6975P-C).", "r²SCAN single point with band energies (12 atoms, 48 k-points, bands at 112 k-points): 8 s on 16 vCPUs (Intel Xeon).", "r²SCAN single point with band energies, 2 runs (12 atoms, 48 k-points): 7 s (bands at 16 k-points) and 10 s (bands at 11 k-points) on 4 vCPUs (Intel Xeon).", "Together these used 5.7 vCPU-minutes."]}}